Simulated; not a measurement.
{"formula": "Na2Pb3PuSe6", "space_group": "C2/m", "property": "magnetic ordering temperature, exchange couplings and magnons", "method": {"name": "r²SCAN+rVV10 fit to collinear orders' energies, with a classical Monte Carlo", "program": "The DFT code and UppASD 6.0.2", "known_error": "Our tests had too few crystals with such spins to give its error."}, "notes": ["These values belong to the calculated collinear order, which may well not be the real one, and another order would have others.", "The couplings are from the energies of collinear orders, with the relaxed crystal held. 10 runs were made, in cells of up to 24 atoms. The k-meshes have 30 to 32 points.", "The Curie–Weiss temperature is much rougher than an ordering temperature, and can have the wrong sign where couplings compete.", "With the same couplings, quantum spins S would have mean-field and Curie–Weiss temperatures (S + 1)/S times as large as these classical ones.", "The remaining notes are on the crystal's structure and ground state.", "A partly filled 5f shell has several states in r²SCAN, and a calculation can end in one that is up to 0.1 eV per atom above the lowest, with another gap and another ranking of the magnetic orders.", "r²SCAN puts the filled 5f levels of plutonium too high and the empty ones too low, so the real gap may be much wider than r²SCAN's. The ground state leaves out spin–orbit coupling, which may narrow or close its gap.", "r²SCAN+rVV10 can choose the wrong magnetic order, or give one to a crystal that really has none."], "caution": "Some of these results are doubtful; see the notes after them.", "structure": {"cell": {"a": 7.385, "b": 12.647, "c": 7.392, "beta": 108.83}, "sites": [["Na", "4g", 0, 0.167, 0], ["Pb", "2c", 0, 0, 0.5], ["Pb", "4h", 0, 0.3343, 0.5], ["Pu", "2b", 0, 0.5, 0], ["Se", "4i", 0.2637, 0, 0.2442], ["Se", "8j", 0.2366, 0.3429, 0.231]], "relaxed_in": "r²SCAN+rVV10", "starting_structure": "a calculated one from the Alexandria database"}, "values": {"neel_temperature_K": null}, "ground_state": {"method": "r²SCAN+rVV10", "program": "dft", "energy_above_hull_meV_per_atom": 8, "magnetic_order": "antiferromagnetic"}, "notes_on_the_results": {"notes": ["The fit is too poor for any of the figures below to be given as a value. Such a misfit comes from couplings of more than two spins, from orbitals that are filled differently in different orders, or from longer couplings than could be fitted.", "They are fitted to E = −Σ J e·e over pairs of unit vectors, so a positive J favours parallel spins. There are 4 couplings, out to 8.6 Å, which take in those of longer bonds. Of the couplings, 3 are too small to tell from none, and taken as none. The fit misses the energies by 11 meV per spin, where those energies span 32 meV per spin. The spins are Pu 4.0 μB, by the orders' net moments. Spin–orbit coupling is left out, and the functional describes the f moments of Pu badly, so what follows may be far from the truth.", "The chief couplings in meV, each with the first atom's number of such neighbours and how their spins lie: Pu–Pu +3.62 (2 at 7.39 Å, opposed).", "All of one atom's couplings add up to: Pu −7.25 meV. In such a sum each counts as positive where it favours this order. In the model, parallel spins lie 7.2 meV per spin below this order, with the structure held.", "Cooled in UppASD, the model ends in a spiral or canted state, 7.2 meV per spin below this order. In that state the Pu–Pu pairs at 7.39 Å that are opposed in this order have a mean cosine of +1.00. The gain is under twice what the fit misses its own energies by, so it doesn't show which state is really lower.", "In a classical Monte Carlo (UppASD) the cooled state orders at 0.92 K, against 28 K in mean field. That state isn't the collinear order that was calculated. Its couplings of over a twentieth of the strongest join the spins only into chains. The Monte Carlo's figure then rests on what little holds the order together, and on the shape of the sample that was simulated, so it isn't given as a value. Whether and where the real crystal orders would also depend on quantum fluctuations and on the anisotropy, which is left out. The Curie–Weiss temperature is +28 K for these classical spins.", "The remaining notes are on the crystal's structure and ground state.", "The ground state's moments on plutonium are the spins alone, without the orbital moments that spin–orbit coupling brings. The real moments on plutonium, and their order, may be quite different, or they may vanish."]}, "run_times": {"this_property": ["r²SCAN+rVV10 single point, 10 runs (24 atoms, spin-polarised): from 99 s (30 k-points) to 5.8 min (32 k-points) on 16 vCPUs (Intel Xeon), summing to 30 min.", "UppASD, classical Heisenberg Monte Carlo temperature scan with the model's ground state (2 spins and 2 couplings per cell, supercells of some thousands of spins): 58 s on 16 vCPUs (AMD EPYC).", "Together these used 8.3 vCPU-hours."]}}